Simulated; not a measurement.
{"reaction": "InMe2Et → InMeEt + Me", "what": "Loss of Me from ethyldimethylindium as a radical, in the gas", "ligands": {"Me": "methyl", "Et": "ethyl"}, "about": "Each species is calculated as one uncharged molecule in vacuum, in its lowest form found, whatever its form in a real solid, liquid or vapour. Molecules are chosen to fill series, and some have never been made.", "series": ["Loss of Me from MMe2Et as a radical, in the gas", "Loss of X from InEtX2 as a radical, in the gas", "Loss of Me from InMe2Z as a radical, in the gas"], "method": {"program": "The DFT code, in Gaussian basis sets, with all electrons and scalar relativity (X2C).", "structures": "Shapes, conformers and spins were searched with the learned potential OrbMol-v2. The lowest few of each spin were then relaxed in PBE0-D3(BJ), which also gave the harmonic vibrations. That used x2c-TZVPPall on C and H, and the energies' basis on other atoms.", "energies": "Single points on those structures, each with a search for lower electronic states, in x2c-TZVPPall (quadruple zeta from K on) with added diffuse functions, and with no counterpoise correction. Open shells are unrestricted, and so is a singlet where that lowers it. Each species has the spin that is lowest in ωB97M-V, which is the main method. ωB97M(2) is a double hybrid.", "CCSD(T)": "On restricted Hartree–Fock orbitals, in x2c-TZVPPall, plus MP2's change on going to x2c-QZVPPall with added diffuse functions. Hf to Hg instead have cc-pwCVTZ-PP and cc-pwCVQZ-PP, with core potentials. The valence is correlated, with any shells just under it, and the rest is frozen. It isn't extrapolated to a complete basis.", "thermal_terms": "An ideal gas at 1 bar, of rigid rotors with PBE0-D3(BJ)'s unscaled harmonic vibrations. The entropy of modes under about 100 cm⁻¹ is damped by Grimme's formula. Only one conformer counts, so entropies and free energies of floppy molecules are rough. All the methods share these terms, and the spin–orbit shift.", "charges_and_bond_orders": "Intrinsic charges and spin populations come from the DFT code's own form of intrinsic atomic orbitals, and bond orders are Wiberg–Mayer indices in similar orbitals.", "spin_orbit_coupling": "Its shift is that of self-consistent two-component PBE0, in a triple-zeta basis with spin–orbit core potentials on heavy atoms. A light degenerate radical has its first-order lowering instead, and a free F, Cl or Br atom has its hydride's shift plus that lowering (an atom's from the DFT code's built-in PBE atom)."}, "check_against_measurements": "This reaction counts as unchecked, as the check had too few cases like it. On 36 measured main-group bond enthalpies (nearly all to H, halogens or alkyls, and none of them to Ga or In), ωB97M-V is off by a mean of 10 kJ/mol (3.1%), and passes the marks that were set beforehand.", "check_of_the_search": "Of 139 random reactions that were searched again, with 2.5 times the effort and other random starts, 0 of 263 species and 2 of 32 saddles came out over 4 kJ/mol lower. The largest fall in a barrier was 41 kJ/mol (13%). The reaction enthalpies moved by a mean of 0.1 kJ/mol (0.04%). That leaves out 1 whose repeat hadn't ended.", "products_less_reactants": {"enthalpy_at_298_K_kJ_per_mol": {"ωB97M-V": 268.3, "PBE0-D3(BJ)": 254.5, "r²SCAN-D4": 236.4, "ωB97M(2)": 268.7, "CCSD(T)": 263.6}, "agreement": "The 5 values agree on its sign. They span 32 kJ/mol, or 12% of ωB97M-V's.", "its_parts_kJ_per_mol": {"ωB97M-V electronic energy": 281.6, "spin–orbit shift": -0.1, "PBE0-D3(BJ) zero-point energy": -16.6, "heating to 298 K": 3.4}, "PBE0-D3(BJ)_entropy_at_298_K_J_per_mol_K": 139, "ωB97M-V_Gibbs_energy_at_1_bar_kJ_per_mol": {"298 K": 227, "500 K": 197, "700 K": 167}, "D3(BJ)_dispersion's_part_of_PBE0's_value_kJ_per_mol": 4.4}, "the_broken_bond_in_PBE0-D3(BJ)": {"ligand": "Me", "distances_Å": {"In–C": 2.167}, "bond_order": 0.84, "relaxed_force_constant_N_per_m": 183, "ligand's_intrinsic_charge_e": -0.34, "ligand's_Bader_charge_e": -0.42, "electronic_energy_to_part_the_unrelaxed_fragments_kJ_per_mol": 304, "their_relaxation_afterwards_kJ_per_mol": {"the rest": -2, "the ligand": -34}}, "ceilings_on_the_rate": {"method": "A rough ceiling, as no path was searched: the equilibrium constant, times the rate at which the two products would rejoin if every collision of hard spheres 5 Å across did so, and at most kT/h. A barrier to rejoining, a change of spin or the need to line up makes the real rate lower, perhaps by powers of ten. It's the forward rate alone, in the high-pressure limit, so a small molecule at a reactor's pressure can be far slower, and a surface far faster. The rates aren't checked against measurements, and an error of 10 kJ/mol changes one 8-fold at 300 °C. The methods share their entropies, whose error can be tenfold too, and isn't in the spread.", "200 °C": {"log10_of_the_rate_per_s": {"ωB97M-V": -12.2, "PBE0-D3(BJ)": -10.7, "r²SCAN-D4": -8.7, "ωB97M(2)": -12.2, "CCSD(T)": -11.7}, "spread_across_methods_in_powers_of_ten": 3.6, "in_ωB97M-V": {"set_by": "the products' parting", "ΔH_kJ_per_mol": 268, "log10_of_the_prefactor_of_exp(−ΔH/RT)_per_s": 17.4}}, "300 °C": {"log10_of_the_rate_per_s": {"ωB97M-V": -7.0, "PBE0-D3(BJ)": -5.7, "r²SCAN-D4": -4.1, "ωB97M(2)": -7.0, "CCSD(T)": -6.6}, "spread_across_methods_in_powers_of_ten": 2.9, "in_ωB97M-V": {"set_by": "the products' parting", "ΔH_kJ_per_mol": 268, "log10_of_the_prefactor_of_exp(−ΔH/RT)_per_s": 17.4}}, "400 °C": {"log10_of_the_rate_per_s": {"ωB97M-V": -3.3, "PBE0-D3(BJ)": -2.3, "r²SCAN-D4": -0.9, "ωB97M(2)": -3.4, "CCSD(T)": -3.0}, "spread_across_methods_in_powers_of_ten": 2.5, "in_ωB97M-V": {"set_by": "the products' parting", "ΔH_kJ_per_mol": 267, "log10_of_the_prefactor_of_exp(−ΔH/RT)_per_s": 17.4}}}, "species": [{"species": "InMe2Et", "name": "ethyldimethylindium", "formula": "C4H11In", "spin": "singlet", "starts_relaxed": {"by the learned potential": 24, "by DFT, until clearly higher": 2}, "in_PBE0-D3(BJ)": {"bonds_to_the_centre": [{"ligand": "Me", "count": 2, "distances_Å": {"In–C": 2.166}, "bond_order": 0.85, "relaxed_force_constant_N_per_m": 184, "ligand's_intrinsic_charge_e": -0.33}, {"ligand": "Et", "count": 1, "distances_Å": {"In–C": 2.176}, "bond_order": 0.83, "relaxed_force_constant_N_per_m": 177, "ligand's_intrinsic_charge_e": -0.32}], "angles_degrees": {"C–In–C": [119, 122]}, "centre's_charge_e": {"intrinsic": 0.99, "Bader": 1.22}, "dipole_moment_D": 0.18, "highest_filled_level_eV": -6.61, "orbital_gap_eV": 5.73, "zero_point_energy_kJ_per_mol": 352.5, "entropy_at_298_K_J_per_mol_K": 428, "strongest_harmonic_infrared_bands_[cm⁻¹,km/mol]": [[492, 43], [503, 43], [684, 50], [732, 70], [3025, 62]], "atoms_Å": "In 0.000 0.000 0.000; C -1.042 0.073 1.897; H -1.972 -0.495 1.821; H -0.445 -0.356 2.702; H -1.303 1.100 2.156; C -0.718 1.199 -1.656; H -0.964 2.208 -1.322; H -1.629 0.755 -2.063; H 0.019 1.260 -2.456; C 2.477 -1.047 -1.609; C 1.740 -1.273 -0.296; H 2.862 -0.027 -1.687; H 3.331 -1.722 -1.726; H 1.825 -1.202 -2.472; H 2.407 -1.127 0.559; H 1.392 -2.308 -0.220"}}, {"species": "InMeEt", "name": "ethyl(methyl)indium", "formula": "C3H8In", "spin": "doublet", "⟨S²⟩_in_ωB97M-V": 0.755, "starts_relaxed": {"by the learned potential": 24, "by DFT, until clearly higher": 3}, "in_PBE0-D3(BJ)": {"bonds_to_the_centre": [{"ligand": "Me", "count": 1, "distances_Å": {"In–C": 2.2}, "bond_order": 0.87, "relaxed_force_constant_N_per_m": 152, "ligand's_intrinsic_charge_e": -0.32}, {"ligand": "Et", "count": 1, "distances_Å": {"In–C": 2.218}, "bond_order": 0.84, "relaxed_force_constant_N_per_m": 138, "ligand's_intrinsic_charge_e": -0.28}], "angles_degrees": {"C–In–C": [117]}, "centre's_charge_e": {"intrinsic": 0.6, "Bader": 0.75}, "centre's_intrinsic_spin_population": 0.7, "dipole_moment_D": 0.42, "highest_filled_level_eV": -4.82, "orbital_gap_eV": 2.63, "zero_point_energy_kJ_per_mol": 257.7, "entropy_at_298_K_J_per_mol_K": 372, "strongest_harmonic_infrared_bands_[cm⁻¹,km/mol]": [[458, 42], [3017, 51], [3042, 22], [3080, 31], [3116, 34]], "atoms_Å": "In 0.000 0.000 0.000; C 0.304 1.966 -0.940; H -0.417 2.147 -1.735; H 1.311 1.994 -1.363; H 0.221 2.746 -0.180; C 1.266 1.054 2.660; C 0.765 -0.253 2.067; H 0.475 1.806 2.721; H 1.654 0.919 3.675; H 2.073 1.490 2.066; H 1.556 -1.005 2.014; H -0.043 -0.688 2.660"}}, {"species": "Me", "name": "methyl radical", "formula": "CH3", "smiles": "[CH3]", "spin": "doublet", "⟨S²⟩_in_ωB97M-V": 0.753}], "run_times": ["search over shapes, conformers and spins, with the learned potential OrbMol-v2, 3 runs (4 to 16 atoms): 14 to 80 s each on 4 vCPUs (AMD EPYC).", "PBE0-D3(BJ) relaxations and vibrations, in the DFT code (16 atoms): 161 s on 8 vCPUs (AMD EPYC).", "single points in four functionals, with PBE0's charges and bond orders, in the DFT code (16 atoms): 92 s on 8 vCPUs (AMD EPYC).", "PBE0-D3(BJ) relaxations and vibrations, in the DFT code, 2 runs (4 to 12 atoms): 14 to 438 s each on 4 vCPUs (AMD EPYC, Intel Xeon).", "single points in four functionals, with PBE0's charges and bond orders, in the DFT code, 2 runs (4 to 12 atoms): 15 to 144 s each on 4 vCPUs (AMD EPYC).", "PBE0 single points without and with spin–orbit coupling, in the DFT code, 3 runs (4 to 16 atoms): 3 to 59 s each on 4 vCPUs (AMD EPYC).", "CCSD(T) in a triple-zeta basis, and MP2 in a quadruple-zeta one, in the DFT code, 2 runs (12 to 16 atoms): 131 to 139 s each on 16 vCPUs (AMD EPYC).", "CCSD(T) in a triple-zeta basis, and MP2 in a quadruple-zeta one, in the DFT code (4 atoms): 4 s on 4 vCPUs (AMD EPYC).", "PBE0-D3(BJ) single points of the two unrelaxed fragments, in the DFT code (12 atoms): 12 s on 4 vCPUs (AMD EPYC)."]}